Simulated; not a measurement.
{"series": "Responses to fields and strains: GaN with n Sc on cation sites, in a cell of 48 formula units, with the dopants filling adjacent basal planes in turn, stress-free", "what_changes": "the number n", "about": "These values are gathered from the members' own records, and the series may have further members that aren't given here. A pair of members is compared in the methods that have both. The methods disagree on it if two put it in opposite orders, each by more than any stated margin, and it's otherwise too close to tell if one is within that margin. Signs are counted likewise. A percentage is null where the mean size is within the margin. Agreement between methods doesn't show that they're right.", "quantities": [{"quantity": "the wurtzite phase's static permittivity along c", "methods_and_checks": ["DFT, for one domain at 0 K, from structures that the learned potential PET-MAD proposed. Each functional has its own relaxations. Against measurements, the static permittivity of stress-free cells in r²SCAN+rVV10 had errors of +0 to +1% (2 values) in GaN."], "members": [{"member": "n = 0 (Ga48N48)", "r²SCAN+rVV10": 10.54, "r²SCAN": 10.63, "PBEsol": 11.19, "LDA": 10.7, "HSE06": 10.28}, {"member": "n = 8 (Ga40Sc8N48)", "r²SCAN+rVV10": 11.14, "r²SCAN": 11.23, "PBEsol": 11.85, "LDA": 11.43, "HSE06": 10.86}, {"member": "n = 12 (Ga36Sc12N48)", "r²SCAN+rVV10": 11.38, "r²SCAN": 11.46, "PBEsol": 12.19, "LDA": 11.82, "HSE06": 11.07}, {"member": "n = 16 (Ga32Sc16N48)", "r²SCAN+rVV10": 11.81, "r²SCAN": 11.89, "PBEsol": 12.62, "LDA": 12.25, "HSE06": 11.48}, {"member": "n = 20 (Ga28Sc20N48)", "r²SCAN+rVV10": 12.08, "r²SCAN": 12.16, "PBEsol": 12.92, "LDA": 12.56, "HSE06": 11.74}, {"member": "n = 24 (Ga24Sc24N48)", "r²SCAN+rVV10": 12.4, "r²SCAN": 12.47, "PBEsol": 13.37, "LDA": 13.04, "HSE06": 12.01}], "agreement": {"margin": 0.05, "all methods": {"on_each_member's_sign": {"agree": 6, "disagree": 0}, "on_each_pair's_order": {"agree": 15, "disagree": 0}}, "r²SCAN against r²SCAN+rVV10": {"on_each_member's_sign": {"agree": 6, "disagree": 0}, "on_each_pair's_order": {"agree": 15, "disagree": 0}, "mean_difference": 0.0817, "mean_absolute_difference_as_percent_of_the_mean_size": 0.7, "mean_absolute_difference_in_changes_between_members_as_percent_of_their_mean_size": 1.0}, "PBEsol against r²SCAN+rVV10": {"on_each_member's_sign": {"agree": 6, "disagree": 0}, "on_each_pair's_order": {"agree": 15, "disagree": 0}, "mean_difference": 0.798, "mean_absolute_difference_as_percent_of_the_mean_size": 6.9, "mean_absolute_difference_in_changes_between_members_as_percent_of_their_mean_size": 15.9}, "LDA against r²SCAN+rVV10": {"on_each_member's_sign": {"agree": 6, "disagree": 0}, "on_each_pair's_order": {"agree": 15, "disagree": 0}, "mean_difference": 0.408, "mean_absolute_difference_as_percent_of_the_mean_size": 3.5, "mean_absolute_difference_in_changes_between_members_as_percent_of_their_mean_size": 23.7}, "HSE06 against r²SCAN+rVV10": {"on_each_member's_sign": {"agree": 6, "disagree": 0}, "on_each_pair's_order": {"agree": 15, "disagree": 0}, "mean_difference": -0.318, "mean_absolute_difference_as_percent_of_the_mean_size": 2.8, "mean_absolute_difference_in_changes_between_members_as_percent_of_their_mean_size": 6.8}}}, {"quantity": "the wurtzite phase's e33, in C/m²", "methods_and_checks": ["DFT, for one domain at 0 K, from structures that the learned potential PET-MAD proposed. Each functional has its own relaxations. This quantity wasn't checked against measurements in GaN."], "members": [{"member": "n = 0 (Ga48N48)", "r²SCAN+rVV10": 0.79, "r²SCAN": 0.73, "PBEsol": 0.75, "LDA": 0.81, "HSE06": 0.77}, {"member": "n = 8 (Ga40Sc8N48)", "r²SCAN+rVV10": 0.86, "r²SCAN": 0.79, "PBEsol": 0.82, "LDA": 0.88, "HSE06": 0.84}, {"member": "n = 12 (Ga36Sc12N48)", "r²SCAN+rVV10": 0.82, "r²SCAN": 0.75, "PBEsol": 0.79, "LDA": 0.85, "HSE06": 0.8}, {"member": "n = 16 (Ga32Sc16N48)", "r²SCAN+rVV10": 0.99, "r²SCAN": 0.92, "PBEsol": 0.98, "LDA": 1.03, "HSE06": 0.97}, {"member": "n = 20 (Ga28Sc20N48)", "r²SCAN+rVV10": 1.1, "r²SCAN": 1.03, "PBEsol": 1.09, "LDA": 1.15, "HSE06": 1.08}, {"member": "n = 24 (Ga24Sc24N48)", "r²SCAN+rVV10": 1.21, "r²SCAN": 1.13, "PBEsol": 1.23, "LDA": 1.3, "HSE06": 1.18}], "agreement": {"margin": 0.015, "all methods": {"on_each_member's_sign": {"agree": 6, "disagree": 0}, "on_each_pair's_order": {"agree": 15, "disagree": 0}}, "r²SCAN against r²SCAN+rVV10": {"on_each_member's_sign": {"agree": 6, "disagree": 0}, "on_each_pair's_order": {"agree": 15, "disagree": 0}, "mean_difference": -0.07, "mean_absolute_difference_as_percent_of_the_mean_size": 7.3, "mean_absolute_difference_in_changes_between_members_as_percent_of_their_mean_size": 3.3}, "PBEsol against r²SCAN+rVV10": {"on_each_member's_sign": {"agree": 6, "disagree": 0}, "on_each_pair's_order": {"agree": 15, "disagree": 0}, "mean_difference": -0.0183, "mean_absolute_difference_as_percent_of_the_mean_size": 2.6, "mean_absolute_difference_in_changes_between_members_as_percent_of_their_mean_size": 13.4}, "LDA against r²SCAN+rVV10": {"on_each_member's_sign": {"agree": 6, "disagree": 0}, "on_each_pair's_order": {"agree": 15, "disagree": 0}, "mean_difference": 0.0417, "mean_absolute_difference_as_percent_of_the_mean_size": 4.3, "mean_absolute_difference_in_changes_between_members_as_percent_of_their_mean_size": 14.7}, "HSE06 against r²SCAN+rVV10": {"on_each_member's_sign": {"agree": 6, "disagree": 0}, "on_each_pair's_order": {"agree": 15, "disagree": 0}, "mean_difference": -0.0217, "mean_absolute_difference_as_percent_of_the_mean_size": 2.3, "mean_absolute_difference_in_changes_between_members_as_percent_of_their_mean_size": 1.6}}}, {"quantity": "the wurtzite phase's d33 with its plane clamped, in pm/V", "methods_and_checks": ["DFT, for one domain at 0 K, from structures that the learned potential PET-MAD proposed. Each functional has its own relaxations. This quantity wasn't checked against measurements in GaN."], "members": [{"member": "n = 0 (Ga48N48)", "r²SCAN+rVV10": 1.96, "r²SCAN": 1.82, "PBEsol": 1.96, "LDA": 1.98, "HSE06": 1.92}, {"member": "n = 8 (Ga40Sc8N48)", "r²SCAN+rVV10": 2.54, "r²SCAN": 2.37, "PBEsol": 2.57, "LDA": 2.58, "HSE06": 2.49}, {"member": "n = 12 (Ga36Sc12N48)", "r²SCAN+rVV10": 2.54, "r²SCAN": 2.35, "PBEsol": 2.6, "LDA": 2.62, "HSE06": 2.48}, {"member": "n = 16 (Ga32Sc16N48)", "r²SCAN+rVV10": 3.42, "r²SCAN": 3.2, "PBEsol": 3.56, "LDA": 3.54, "HSE06": 3.34}, {"member": "n = 20 (Ga28Sc20N48)", "r²SCAN+rVV10": 4.15, "r²SCAN": 3.89, "PBEsol": 4.36, "LDA": 4.33, "HSE06": 4.03}, {"member": "n = 24 (Ga24Sc24N48)", "r²SCAN+rVV10": 4.98, "r²SCAN": 4.64, "PBEsol": 5.34, "LDA": 5.35, "HSE06": 4.76}], "agreement": {"margin": 0.05, "all methods": {"on_each_member's_sign": {"agree": 6, "disagree": 0}, "on_each_pair's_order": {"agree": 14, "disagree": 0, "too_close_to_tell": 1}}, "r²SCAN against r²SCAN+rVV10": {"on_each_member's_sign": {"agree": 6, "disagree": 0}, "on_each_pair's_order": {"agree": 14, "disagree": 0, "too_close_to_tell": 1}, "mean_difference": -0.22, "mean_absolute_difference_as_percent_of_the_mean_size": 6.7, "mean_absolute_difference_in_changes_between_members_as_percent_of_their_mean_size": 6.2}, "PBEsol against r²SCAN+rVV10": {"on_each_member's_sign": {"agree": 6, "disagree": 0}, "on_each_pair's_order": {"agree": 14, "disagree": 0, "too_close_to_tell": 1}, "mean_difference": 0.133, "mean_absolute_difference_as_percent_of_the_mean_size": 4.1, "mean_absolute_difference_in_changes_between_members_as_percent_of_their_mean_size": 11.6}, "LDA against r²SCAN+rVV10": {"on_each_member's_sign": {"agree": 6, "disagree": 0}, "on_each_pair's_order": {"agree": 14, "disagree": 0, "too_close_to_tell": 1}, "mean_difference": 0.135, "mean_absolute_difference_as_percent_of_the_mean_size": 4.1, "mean_absolute_difference_in_changes_between_members_as_percent_of_their_mean_size": 10.6}, "HSE06 against r²SCAN+rVV10": {"on_each_member's_sign": {"agree": 6, "disagree": 0}, "on_each_pair's_order": {"agree": 14, "disagree": 0, "too_close_to_tell": 1}, "mean_difference": -0.095, "mean_absolute_difference_as_percent_of_the_mean_size": 2.9, "mean_absolute_difference_in_changes_between_members_as_percent_of_their_mean_size": 5.4}}}, {"quantity": "the wurtzite phase's thickness coupling kt², in %", "methods_and_checks": ["DFT, for one domain at 0 K, from structures that the learned potential PET-MAD proposed. Each functional has its own relaxations. This quantity wasn't checked against measurements in GaN."], "members": [{"member": "n = 0 (Ga48N48)", "r²SCAN+rVV10": 1.6, "r²SCAN": 1.4, "PBEsol": 1.5, "LDA": 1.7, "HSE06": 1.6}, {"member": "n = 8 (Ga40Sc8N48)", "r²SCAN+rVV10": 2.2, "r²SCAN": 1.9, "PBEsol": 2.0, "LDA": 2.2, "HSE06": 2.1}, {"member": "n = 12 (Ga36Sc12N48)", "r²SCAN+rVV10": 2.0, "r²SCAN": 1.7, "PBEsol": 1.9, "LDA": 2.1, "HSE06": 2.0}, {"member": "n = 16 (Ga32Sc16N48)", "r²SCAN+rVV10": 3.1, "r²SCAN": 2.7, "PBEsol": 3.0, "LDA": 3.3, "HSE06": 3.1}, {"member": "n = 20 (Ga28Sc20N48)", "r²SCAN+rVV10": 4.1, "r²SCAN": 3.6, "PBEsol": 4.0, "LDA": 4.3, "HSE06": 4.0}, {"member": "n = 24 (Ga24Sc24N48)", "r²SCAN+rVV10": 5.2, "r²SCAN": 4.5, "PBEsol": 5.2, "LDA": 5.7, "HSE06": 5.0}], "agreement": {"margin": 0.15, "all methods": {"on_each_member's_sign": {"agree": 6, "disagree": 0}, "on_each_pair's_order": {"agree": 14, "disagree": 0, "too_close_to_tell": 1}}, "r²SCAN against r²SCAN+rVV10": {"on_each_member's_sign": {"agree": 6, "disagree": 0}, "on_each_pair's_order": {"agree": 15, "disagree": 0}, "mean_difference": -0.4, "mean_absolute_difference_as_percent_of_the_mean_size": 13.2, "mean_absolute_difference_in_changes_between_members_as_percent_of_their_mean_size": 12.7}, "PBEsol against r²SCAN+rVV10": {"on_each_member's_sign": {"agree": 6, "disagree": 0}, "on_each_pair's_order": {"agree": 14, "disagree": 0, "too_close_to_tell": 1}, "mean_difference": -0.1, "mean_absolute_difference_as_percent_of_the_mean_size": 3.3, "mean_absolute_difference_in_changes_between_members_as_percent_of_their_mean_size": 4.0}, "LDA against r²SCAN+rVV10": {"on_each_member's_sign": {"agree": 6, "disagree": 0}, "on_each_pair's_order": {"agree": 14, "disagree": 0, "too_close_to_tell": 1}, "mean_difference": 0.183, "mean_absolute_difference_as_percent_of_the_mean_size": 6.0, "mean_absolute_difference_in_changes_between_members_as_percent_of_their_mean_size": 11.5}, "HSE06 against r²SCAN+rVV10": {"on_each_member's_sign": {"agree": 6, "disagree": 0}, "on_each_pair's_order": {"agree": 14, "disagree": 0, "too_close_to_tell": 1}, "mean_difference": -0.0667, "mean_absolute_difference_as_percent_of_the_mean_size": 2.2, "mean_absolute_difference_in_changes_between_members_as_percent_of_their_mean_size": 5.6}}}, {"quantity": "the wurtzite phase's C33, in GPa", "methods_and_checks": ["DFT, for one domain at 0 K, from structures that the learned potential PET-MAD proposed. Each functional has its own relaxations. Against measurements, the stiffness of stress-free cells in r²SCAN+rVV10 had errors of −2 to +5% (5 values) in GaN."], "members": [{"member": "n = 0 (Ga48N48)", "r²SCAN+rVV10": 404.0, "r²SCAN": 399.0, "PBEsol": 382.0, "LDA": 409.0, "HSE06": 401.0}, {"member": "n = 8 (Ga40Sc8N48)", "r²SCAN+rVV10": 338.0, "r²SCAN": 335.0, "PBEsol": 320.0, "LDA": 341.0, "HSE06": 338.0}, {"member": "n = 12 (Ga36Sc12N48)", "r²SCAN+rVV10": 322.0, "r²SCAN": 320.0, "PBEsol": 304.0, "LDA": 324.0, "HSE06": 322.0}, {"member": "n = 16 (Ga32Sc16N48)", "r²SCAN+rVV10": 290.0, "r²SCAN": 288.0, "PBEsol": 274.0, "LDA": 291.0, "HSE06": 291.0}, {"member": "n = 20 (Ga28Sc20N48)", "r²SCAN+rVV10": 265.0, "r²SCAN": 264.0, "PBEsol": 251.0, "LDA": 266.0, "HSE06": 267.0}, {"member": "n = 24 (Ga24Sc24N48)", "r²SCAN+rVV10": 244.0, "r²SCAN": 244.0, "PBEsol": 230.0, "LDA": 243.0, "HSE06": 247.0}], "agreement": {"margin": 1.5, "all methods": {"on_each_member's_sign": {"agree": 6, "disagree": 0}, "on_each_pair's_order": {"agree": 15, "disagree": 0}}, "r²SCAN against r²SCAN+rVV10": {"on_each_member's_sign": {"agree": 6, "disagree": 0}, "on_each_pair's_order": {"agree": 15, "disagree": 0}, "mean_difference": -2.17, "mean_absolute_difference_as_percent_of_the_mean_size": 0.7, "mean_absolute_difference_in_changes_between_members_as_percent_of_their_mean_size": 2.9}, "PBEsol against r²SCAN+rVV10": {"on_each_member's_sign": {"agree": 6, "disagree": 0}, "on_each_pair's_order": {"agree": 15, "disagree": 0}, "mean_difference": -17.0, "mean_absolute_difference_as_percent_of_the_mean_size": 5.5, "mean_absolute_difference_in_changes_between_members_as_percent_of_their_mean_size": 5.1}, "LDA against r²SCAN+rVV10": {"on_each_member's_sign": {"agree": 6, "disagree": 0}, "on_each_pair's_order": {"agree": 15, "disagree": 0}, "mean_difference": 1.83, "mean_absolute_difference_as_percent_of_the_mean_size": 0.7, "mean_absolute_difference_in_changes_between_members_as_percent_of_their_mean_size": 3.5}, "HSE06 against r²SCAN+rVV10": {"on_each_member's_sign": {"agree": 6, "disagree": 0}, "on_each_pair's_order": {"agree": 15, "disagree": 0}, "mean_difference": 0.5, "mean_absolute_difference_as_percent_of_the_mean_size": 0.5, "mean_absolute_difference_in_changes_between_members_as_percent_of_their_mean_size": 3.5}}}]}